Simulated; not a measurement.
{"formula": "Sc3CoNi2", "space_group": "Cmmm", "property": "Bader charges", "method": {"name": "r²SCAN, with Bader's analysis of the density", "program": "our DFT code", "known_error": "In our tests on over 100 crystals, our DFT code's and VASP's mean charges of an element differed by 0.01 e in the median, and by about 0.3 e at most, in perchlorates, where our DFT code's match a calculation with all the electrons."}, "notes": ["Sites are numbered by element in the order of the structure's list, and are given only where an element's atoms differ by 0.05 e or more.", "A Bader charge is not an oxidation state: in a salt it's usually smaller, and in an alloy it also counts how the atoms share the space.", "Our own script averages the atoms' charges, and gives any maximum of the density on a bond between two like atoms of a non-metal or metalloid to those atoms.", "Electrons between the atoms, as in an electride, count as an atom's unless the density has a maximum there.", "The remaining notes are on the crystal's structure and ground state.", "r²SCAN puts the magnetic metals Cr, Fe and Co too low in energy beside many of their compounds, so one that has been made can seem unstable, most of all where that element is among its competing phases.", "r²SCAN can give a metal moments that are too large, or that the real one lacks, and can choose the wrong order."], "values": {"mean_charges_e": {"Sc": 1.47, "Co": -1.42, "Ni": -1.49}, "charges_of_unlike_sites_e": {"Ni1": -1.53, "Ni2": -1.45, "Ni3": -1.5}, "mean_basin_volumes_Å3": {"Sc": 10.8, "Co": 20.3, "Ni": 20.5}}, "structure": {"cell": {"a": 4.461, "b": 13.381, "c": 6.287}, "sites": [["Sc", "4k", 0, 0, 0.2501], ["Sc", "8n", 0, 0.3326, 0.2487], ["Co", "4i", 0, 0.1663, 0], ["Ni", "2b", 0.5, 0, 0], ["Ni", "2c", 0.5, 0, 0.5], ["Ni", "4j", 0, 0.1657, 0.5]], "relaxed_in": "r²SCAN", "starting_structure": "a calculated one from the Alexandria database"}, "ground_state": {"method": "r²SCAN", "program": "our DFT code", "energy_above_hull_meV_per_atom": 2, "magnetic_order": "ferromagnetic"}, "run_times": {"this_property": ["Our DFT code, r²SCAN single point with Bader charges (12 atoms, 600 k-points, spin-polarised): 94 s on 16 vCPUs (Intel Xeon)."]}}